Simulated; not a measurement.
{"formula": "TiTaSi", "space_group": "Fddd", "property": "Bader charges", "method": {"name": "r²SCAN, with Bader's analysis of the density", "program": "our DFT code", "known_error": "In our tests on over 100 crystals, our DFT code's and VASP's mean charges of an element differed by 0.01 e in the median, and by about 0.3 e at most, in perchlorates, where our DFT code's match a calculation with all the electrons."}, "notes": ["A Bader charge is not an oxidation state: in a salt it's usually smaller, and in an alloy it also counts how the atoms share the space.", "Our own script averages the atoms' charges, and gives any maximum of the density on a bond between two like atoms of a non-metal or metalloid to those atoms.", "Electrons between the atoms, as in an electride, count as an atom's unless the density has a maximum there.", "The values leave out spin–orbit coupling."], "values": {"mean_charges_e": {"Ti": 1.17, "Ta": 0.31, "Si": -1.48}, "mean_basin_volumes_Å3": {"Ti": 11.3, "Ta": 18.2, "Si": 17.8}}, "structure": {"origin_choice": 2, "cell": {"a": 4.998, "b": 8.63, "c": 17.552}, "sites": [["Ti", "16f", 0.125, 0.2961, 0.125], ["Ta", "16g", 0.125, 0.125, 0.5465], ["Si", "16g", 0.125, 0.125, 0.0008]], "relaxed_in": "r²SCAN", "starting_structure": "a calculated one from the Alexandria database"}, "ground_state": {"method": "r²SCAN", "program": "our DFT code", "energy_above_hull_meV_per_atom": 0, "magnetic_order": "none"}, "run_times": {"this_property": ["Our DFT code, r²SCAN single point with Bader charges (12 atoms, 448 k-points): 55 s on 4 vCPUs (AMD EPYC)."]}}